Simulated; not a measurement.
{"formula": "ThPdAl", "space_group": "P-62m", "property": "plasma frequency and Fermi velocity", "method": {"name": "r²SCAN", "program": "The DFT code and BoltzTraP2 26.3.1", "known_error": "In our tests on 28 metals, its plasma frequencies missed the measured ones by 13% in the median and were mostly too high, most of all in the magnets Fe and FeSn, at 1.7 and 2.6 times the measured."}, "notes": ["BoltzTraP2 interpolated the bands from 1430 irreducible k-points. The sums over the Fermi surface are at 300 K, without spin–orbit coupling. The plasma frequency is Drude's, unscreened. All electrons are taken to have one mean free path λ, which isn't calculated. Correlations that make electrons heavier are left out."], "structure": {"cell": {"a": 7.261, "c": 4.216}, "sites": [["Th", "3f", 0.4222, 0, 0], ["Pd", "1a", 0, 0, 0], ["Pd", "2d", "1/3", "2/3", 0.5], ["Al", "3g", 0.7708, 0, 0.5]], "relaxed_in": "r²SCAN", "starting_structure": "a calculated one from the Materials Project"}, "values": {"plasma_frequency_eV": 2.97, "rms_fermi_velocity_1e5_m_per_s": 3.95, "resistivity_times_mean_free_path_1e-16_ohm_m2": 24.1, "lowest_plasma_frequency_eV": 2.43, "highest_plasma_frequency_eV": 3.83, "resistivity_times_mean_free_path_along_best_axis_1e-16_ohm_m2": 14.3, "resistivity_times_mean_free_path_along_worst_axis_1e-16_ohm_m2": 36.6}, "ground_state": {"method": "r²SCAN", "program": "dft", "energy_above_hull_meV_per_atom": 0, "magnetic_order": "none"}, "notes_on_the_results": {"notes": ["The plasma frequency is 2.43 eV in the ab plane and 3.83 along c, with a root mean square of 2.97. On their own k-mesh, these sums have 0.46 states per eV and atom at the Fermi level.", "The resistivity times λ is 36.6 × 10⁻¹⁶ Ω m² in the ab plane and 14.3 along c, with a harmonic mean of 24.1."]}, "run_times": {"this_property": ["r²SCAN single point with band energies (9 atoms, 360 k-points, bands at 48 k-points): 32 s on 4 vCPUs (AMD EPYC).", "r²SCAN single point with band energies, 8 runs (9 atoms, 360 k-points): from 14 s (bands at 108 k-points) to 59 s (bands at 1,430 k-points) on 16 vCPUs (AMD EPYC), summing to 3.2 min.", "BoltzTraP2, band interpolation and Boltzmann transport, 5 runs (9 atoms, 6 bands): from 3 s (48 irreducible k-points) to 20 s (1,430 irreducible k-points) on 4 vCPUs (Intel Xeon), summing to 35 s.", "Together these used 56 vCPU-minutes."]}}